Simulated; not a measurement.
{"formula": "MgHg2S3", "space_group": "Imm2", "property": "point defect", "of": {"defect": "Hg vacancy"}, "method": {"name": "HSE06 supercell at one k-point, with the atoms held where r²SCAN+rVV10 left them after a search in PBEsol, and corrected for its size", "program": "VASP 6.6.1, with our DFT code for the band gap and the permittivities, and pydefect 0.10.1 for the correction"}, "notes": ["Charges from +4 to −2 were calculated, in a supercell of 48 atoms whose images lie 10.1 Å apart. There, at one mean-value k-point, away from Γ, VASP relaxed 40 defect structures with PBEsol, and then, with r²SCAN+rVV10, the best at each charge that the defect held. A relaxation stops, often at its first step in the second functional, once it is predicted to gain under 4 meV more in the first or 8 meV in the second, and that gain is counted. One that runs out of steps may have up to 50 meV left. The size correction (after Kumagai and Oba) uses a static permittivity of 13.0 to 15.6 by axis.", "At a charge of 0 or above, the vacancy's holes can bond the anions around it in many ways. So further starting structures brought those anions together, or moved one towards the empty site. The most promising new structures, if any, were also relaxed in r²SCAN+rVV10, and count where it finds them clearly lower. A still lower one isn't ruled out.", "Only the nearest neighbours are listed, so longer bonds may be left out.", "The remaining notes are on the crystal's structure and ground state.", "Without spin–orbit coupling, a narrow gap in r²SCAN+rVV10 of a compound of Sb, Te, Hg or Tl can be too wide as well as too narrow."], "caution": "Some of these results are doubtful; see the notes after them.", "values": {"host_band_gap_eV": 1.54, "stable_charges": [4, 2, 0, -2], "further_charges_may_be_stable": true, "transition_levels": [{"charges": "+4/+2", "above_valence_band_eV": null, "below_conduction_band_eV": null}, {"charges": "+2/0", "above_valence_band_eV": null, "below_conduction_band_eV": null}, {"charges": "0/-2", "above_valence_band_eV": 0.92, "below_conduction_band_eV": 0.61}]}, "structure": {"cell": {"a": 4.125, "b": 12.313, "c": 5.781}, "sites": [["Mg", "2a", 0, 0, 0], ["Hg", "4d", 0, 0.3348, 0.0057], ["S", "2b", 0, 0.5, 0.2739], ["S", "4d", 0, 0.161, 0.2455]], "relaxed_in": "r²SCAN+rVV10", "starting_structure": "a calculated one from the Alexandria database"}, "ground_state": {"method": "r²SCAN+rVV10", "program": "our DFT code", "energy_above_hull_meV_per_atom": 54, "magnetic_order": "none"}, "notes_on_the_results": {"notes": ["VASP then ran HSE06 on eight of the defect's structures and on the perfect cell, with the atoms held. Those are the states that were stable in r²SCAN or might become so, and the hybrid hasn't tested any other charge. The valence-band top is the perfect cell's highest level, moved by r²SCAN's step from its k-point to the true top, and the gap of 1.5 eV is HSE06's by our DFT code. These values leave out spin–orbit coupling, which narrows the ground state's gap by 0.02 eV.", "A hybrid can put a charge's structures and spins in another order than r²SCAN+rVV10 does, and tends to favour bonds between anions. So any other one that r²SCAN+rVV10 had relaxed was to be repeated too, if by r²SCAN+rVV10's differences of energy it would come within 0.2 eV of being stable in HSE06, or within 0.8 eV where it has more such bonds than r²SCAN+rVV10's choice. That added one run, at a charge of +2, but that changes none of the stable states.", "As the Fermi level rises through the gap, the defect's charge goes from +4 to +2, then 0, then −2. (0/−2) lies 0.92 eV above the valence-band top and 0.61 eV below the conduction-band bottom. It takes more than one electron at once (negative U), and there the charge −1 lies 0.53 eV higher.", "At a charge of −2, its 4 nearest S (at first 2.55 Å away) move about 0.2 Å inwards. At a charge of 0, one S atom nearby moves 1.0 Å towards the site, and then has 1 S at 2.10 Å and 1 Mg at 2.53 Å, while one other S atom moves 1.0 Å towards the site. At a charge of +2, one S atom nearby moves 2.4 Å, into the empty site, and then has 2 S at 2.08 to 2.11 Å. At a charge of +4, one S atom nearby moves 2.3 Å, into the empty site, and then has 2 S at 1.98 to 2.12 Å, while one other S atom moves 2.2 Å towards the site, and 4 atoms have between them formed 3 S–S bonds of 1.98 to 2.13 Å.", "The study in r²SCAN has these doubts, which the hybrid hasn't tested. With the Fermi level at the valence-band top, Mg on Hg's site and a distant vacancy of Mg together may cost less, so there this vacancy may turn into such a pair.", "Another form of this crystal is 1 meV per atom lower, so this one may be unstable to a distortion that this supercell can't hold.", "Separate calculations, on this crystal or similar ones, suggest that, at a charge of +4, +3, +2, +1 or 0, the vacancy may have a lower structure than this search found. So the values that this is estimated to change most aren't given, and others may be off by some tenths of an eV. The other values and notes are for the structures that were found, which may persist behind a barrier that wasn't calculated."], "on_the_method": {"known_error": "This sort of defect wasn't checked systematically, but donors' levels deeper than 0.1 eV were 0.3 eV from measured ones on average, and anion vacancies' 0.5 eV."}}, "run_times": {"this_property": ["Our DFT code, r²SCAN single point, 2 runs (6 atoms): 4 s (64 k-points) and 12 s (243 k-points) on 4 vCPUs (Intel Xeon 6975P-C).", "Our DFT code, r²SCAN single point with band energies (6 atoms, 144 k-points, bands at 162 k-points): 7 s on 16 vCPUs (AMD EPYC).", "Our DFT code, r²SCAN single point with band energies (6 atoms, 144 k-points, bands at 4 k-points): 7 s on 4 vCPUs (Intel Xeon Platinum 8488C).", "Our DFT code, HSE06 single point (6 atoms, 135 k-points): 48 s on 16 vCPUs (AMD EPYC).", "Our DFT code, r²SCAN single point with band energies (6 atoms, 135 k-points, bands at 4 k-points): 10 s on 4 vCPUs (AMD EPYC).", "Our DFT code, r²SCAN DFPT Γ-point phonons, permittivity and Born charges with their ground state (6 atoms, 144 k-points, 972-point k-mesh for the density and further k-points of its own for the field's response): 58 s on 16 vCPUs (AMD EPYC).", "pydefect, finite-size charge corrections, 52 runs: 2 to 5 s each on 4 vCPUs, summing to 2.1 min.", "Its runs, timed or not, include those on the perfect crystal, and the semilocal search for the defect's structures."]}}